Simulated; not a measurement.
{"formula": "GaSiSe", "space_group": "R-3m", "property": "lattice thermal conductivity", "of": {"temperature_K": 600}, "method": {"name": "the phonons' Boltzmann equation with three-phonon, four-phonon and isotope scattering, and wave-like tunnelling between branches, on forces from r²SCAN+rVV10", "program": "The DFT code, phono3py 4.13 and FourPhonon 1.3, with our own scripts for the force constants", "known_error": "In our test of r²SCAN+rVV10 near 300 K on 14 crystals of layers or chains, and none of molecules, it was typically a factor of 1.4 from the measured value, and mostly too high."}, "notes": ["The conductivity is a mean over directions, for the perfect lattice as it is at 0 K, whether or not that survives to this temperature.", "The force constants were fitted to the forces in 124 randomly displaced supercells, with Born charges found by perturbation theory with r²SCAN.", "Across weak bonds the value is the least sure: in three layered crystals, other random supercells moved it by 11 to 24%, and the ratio of the best direction to the worst by up to 37%.", "The strongest bonds set the cubic forces' share, which says little of a loosely held atom.", "The carriers' medians are weighted by the heat that each mode carries, and that of the free path needn't be the product of the other two. These medians follow whichever modes still carry the heat, so more scattering can raise them.", "The carriers' speed along a direction is only its part that way, and the figures that name no direction are of the mean.", "Branches are counted from the lowest at each wavevector.", "The phonons' mesh has 2,025 wavevectors, and a listed mode's share of the heat is that of all its equivalent wavevectors together. The modes nearest Γ also stand for the longer waves that the mesh misses, so their shares, and those of the lowest frequencies, depend on the mesh. The four-phonon rates are sampled at random, so the lifetime and share of a mode that is scattered mostly that way can be far off.", "Tunnelling between branches is in the conductivity, and is left out of the shares of the heat and of the medians.", "The grains' walls are taken to scatter every phonon. The values by axis within one grain include tunnelling.", "The crystal is taken as perfectly ordered, and any mixing of its elements on one kind of site, as in a solid solution, would usually lower the conductivity, and greatly if their masses differ widely.", "Wavevectors q are in the reciprocal axes of the conventional cell.", "The remaining notes are on the crystal's structure and ground state.", "The gap in r²SCAN+rVV10 is typically 20 to 30% too narrow, by our tests."], "caution": "Some of these results are doubtful; see the notes after them.", "values": {"conductivity_W_per_m_K": 11, "conductivity_by_axis_W_per_m_K": {"a": 16, "b": 16, "c": 1.2}, "isotopically_pure_conductivity_W_per_m_K": 12, "conductivity_in_100_nm_grains_W_per_m_K": 6.6, "conductivity_by_axis_within_one_100_nm_grain_W_per_m_K": {"a": 9.6, "b": 9.6, "c": 0.57}, "frequency_below_which_heat_is_carried_in_100_nm_grains_cm-1": {"50%": 73, "90%": 170}, "percent_of_heat_by_the_lowest_three_branches_in_100_nm_grains": 50, "lattice_thermal_diffusivity_mm2_per_s": 6.4, "isochoric_heat_capacity_MJ_per_m3_K": 1.73, "heat_carriers": {"median_free_path_nm": 81, "median_speed_km_per_s": 2.5, "median_lifetime_ps": 31, "percent_of_heat_capacity_that_carries_half_the_heat": 2.7}, "heat_carriers_along_the_best_direction": {"median_speed_km_per_s": 2.1, "median_lifetime_ps": 31, "percent_of_heat_capacity_that_carries_half_the_heat": 1.9}, "heat_carriers_along_the_worst_direction": {"median_speed_km_per_s": 1.4, "median_lifetime_ps": 52, "percent_of_heat_capacity_that_carries_half_the_heat": 0.08}, "frequency_below_which_heat_is_carried_cm-1": {"50%": 63, "90%": 161}, "percent_of_heat_by_frequency_cm-1": {"0 to 20": 4, "20 to 40": 20, "40 to 60": 20, "60 to 80": 27, "80 to 100": 7, "100 to 120": 4, "120 to 140": 3, "140 to 160": 5, "160 to 180": 5, "180 to 200": 1, "over 200": 4}, "percent_of_heat_by_branch": {"1": 18, "2": 24, "3": 18, "4": 10, "5": 9, "6": 1, "7 to 18": 20}, "modes_that_carry_the_most_heat": [{"branch": 3, "at": "q = (1/15, 0, 0)", "equivalent_wavevectors": 6, "frequency_cm-1": 34, "speed_km_per_s": 4.7, "lifetime_ps": 49, "percent_of_heat": 2.1}, {"branch": 2, "at": "q = (1/15, 0, 0)", "equivalent_wavevectors": 6, "frequency_cm-1": 21, "speed_km_per_s": 2.9, "lifetime_ps": 110, "percent_of_heat": 1.9}, {"branch": 3, "at": "q = (1/15, 0, 1/3)", "equivalent_wavevectors": 6, "frequency_cm-1": 35, "speed_km_per_s": 4.6, "lifetime_ps": 52, "percent_of_heat": 1.7}, {"branch": 2, "at": "q = (0, 1/15, 1/3)", "equivalent_wavevectors": 6, "frequency_cm-1": 22, "speed_km_per_s": 2.9, "lifetime_ps": 120, "percent_of_heat": 1.5}, {"branch": 3, "at": "q = (0, 1/15, 1/3)", "equivalent_wavevectors": 6, "frequency_cm-1": 35, "speed_km_per_s": 4.6, "lifetime_ps": 35, "percent_of_heat": 1.2}, {"branch": 2, "at": "q = (1/15, 0, 1/3)", "equivalent_wavevectors": 6, "frequency_cm-1": 22, "speed_km_per_s": 2.9, "lifetime_ps": 73, "percent_of_heat": 1.0}, {"branch": 1, "at": "q = (1/15, 0, 0)", "equivalent_wavevectors": 6, "frequency_cm-1": 15, "speed_km_per_s": 2.4, "lifetime_ps": 85, "percent_of_heat": 0.9}, {"branch": 3, "at": "q = (1/15, 0, 2/3)", "equivalent_wavevectors": 6, "frequency_cm-1": 37, "speed_km_per_s": 4.3, "lifetime_ps": 39, "percent_of_heat": 0.9}], "heat_capacity_weighted_anharmonic_linewidth_percent_of_frequency": 1.5, "cubic_forces_at_classical_thermal_displacements_percent_of_harmonic": 22, "four_phonon_percent_of_heat_carrying_phonons_scattering": 18, "tunnelling_percent_of_conductivity": 1}, "structure": {"cell": {"a": 3.801, "c": 33.32}, "sites": [["Ga", "6c", 0, 0, 0.2503], ["Si", "6c", 0, 0, 0.1785], ["Se", "6c", 0, 0, 0.3825]], "relaxed_in": "r²SCAN+rVV10", "starting_structure": "a calculated one, made by putting other elements into a structure from the Materials Project or the Crystallography Open Database and relaxing it with the learned potential PET-OMat"}, "ground_state": {"method": "r²SCAN+rVV10", "program": "dft", "energy_above_hull_meV_per_atom": 4, "magnetic_order": "none"}, "notes_on_the_results": {"notes": ["The conductivity would be 28% higher without four-phonon scattering, and 9% lower in the relaxation-time approximation.", "Our own correction for the longest sound waves, which phono3py's mesh samples poorly, gives 6% of the conductivity.", "By the fitted force constants, the lowest optical mode at Γ is 50 cm⁻¹, moving the atoms mostly perpendicular to c, with 53% of its kinetic energy on Se and 47% on Ga; and the lowest mode of the waves that double the cell, at q = (0, 0, 3/2), is 18 cm⁻¹, moving the atoms mostly perpendicular to c, with 44% of its kinetic energy on Se, 40% on Ga and 17% on Si. Under 40 cm⁻¹ the fit can be off by tens of cm⁻¹, and can hide a weak instability. A mode can be low because its atoms are heavy, so these shares needn't show which atom is held most loosely.", "A separate calculation of its harmonic spectrum, by frozen waves, found no imaginary mode at its own wavevectors."]}, "run_times": {"this_property": ["Drawing of randomly displaced supercells: 1 s on 4 vCPUs (Intel Xeon).", "r²SCAN+rVV10 single point, 98 runs: from 5 s (30 atoms, 10 k-points) to 18 s (30 atoms, 24 k-points) on 16 vCPUs, summing to 15 min.", "r²SCAN+rVV10 single point, 30 runs (18 atoms): from 14 s (18 k-points) to 22 s (20 k-points) on 4 vCPUs (AMD EPYC), summing to 8.6 min.", "r²SCAN DFPT permittivity and Born charges with their ground state (6 atoms, 169 k-points, 392-point k-mesh for the density and further k-points of its own for the field's response): 29 s on 16 vCPUs (AMD EPYC).", "phono3py and FourPhonon, phonon Boltzmann transport with three-phonon scattering and randomly sampled four-phonon processes, after a fit of force constants to given forces (6 atoms, 2,025 three-phonon q-points): 5.3 min on 16 vCPUs (AMD EPYC).", "Together these used 6.2 vCPU-hours."]}}